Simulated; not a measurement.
{"formula": "ZnIn4Ga5", "space_group": "C2", "property": "Bader charges", "method": {"name": "r²SCAN, with Bader's analysis of the density", "program": "our DFT code", "known_error": "In our tests on over 100 crystals, our DFT code's and VASP's mean charges of an element differed by 0.01 e in the median, and by about 0.3 e at most, in perchlorates, where our DFT code's match a calculation with all the electrons."}, "notes": ["Sites are numbered by element in the order of the structure's list, and are given only where an element's atoms differ by 0.05 e or more.", "A Bader charge is not an oxidation state: in a salt it's usually smaller, and in an alloy it also counts how the atoms share the space.", "Our own script averages the atoms' charges, and gives any maximum of the density on a bond between two like atoms of a non-metal or metalloid to those atoms.", "Electrons between the atoms, as in an electride, count as an atom's unless the density has a maximum there."], "structure": {"cell": {"a": 11.818, "b": 5.718, "c": 8.434, "beta": 131.91}, "sites": [["Zn", "2a", 0, 0, 0], ["In", "4c", 0.0594, 0.2301, 0.3625], ["In", "4c", 0.1931, 0.7319, 0.7725], ["Ga", "2a", 0, 0.4696, 0], ["Ga", "4c", 0.1039, 0.7345, 0.3474], ["Ga", "4c", 0.2455, 0.7351, 0.1745]], "relaxed_in": "r²SCAN", "starting_structure": "a calculated one from the Alexandria database"}, "values": {"mean_charges_e": {"Zn": -0.02, "In": 0.23, "Ga": -0.18}, "charges_of_unlike_sites_e": {"In1": 0.2, "In2": 0.26, "Ga1": -0.12, "Ga2": -0.18, "Ga3": -0.21}, "mean_basin_volumes_Å3": {"Zn": 16.4, "In": 23.7, "Ga": 20.1}}, "ground_state": {"method": "r²SCAN", "program": "our DFT code", "energy_above_hull_meV_per_atom": 61, "magnetic_order": "none"}, "notes_on_the_results": {"notes": ["The remaining notes are on the crystal's structure and ground state.", "The crystal's relaxation began in space group P1 with 10 atoms in the primitive cell, and ended within 0.03 Å of the higher symmetry of space group C2."]}, "run_times": {"this_property": ["Our DFT code, r²SCAN single point with Bader charges (10 atoms, 486 k-points): 47 s on 16 vCPUs (AMD EPYC)."]}}